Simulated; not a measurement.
{"reaction": "CHI3 → CHI2 + I", "what": "Loss of I from triiodomethane as a radical, in the gas", "about": "Each species is calculated as one uncharged molecule in vacuum, in its lowest form found, whatever its form in a real solid, liquid or vapour. Molecules are chosen to fill series, and some have never been made.", "series": ["Loss of I from MHI3 as a radical, in the gas", "Loss of X from CHX3 as a radical, in the gas", "Loss of I from CIₙH₄₋ₙ as a radical, in the gas"], "method": {"program": "The DFT code, in Gaussian basis sets, with all electrons and scalar relativity (X2C).", "structures": "Shapes, conformers and spins were searched with the learned potential OrbMol-v2. The lowest few of each spin were then relaxed in PBE0-D3(BJ), which also gave the harmonic vibrations. That used x2c-TZVPPall on C and H, and the energies' basis on other atoms.", "energies": "Single points on those structures, each with a search for lower electronic states, in x2c-TZVPPall (quadruple zeta from K on) with added diffuse functions, and with no counterpoise correction. Open shells are unrestricted, and so is a singlet where that lowers it. Each species has the spin that is lowest in ωB97M-V, which is the main method. ωB97M(2) is a double hybrid.", "CCSD(T)": "On restricted Hartree–Fock orbitals, in x2c-TZVPPall, plus MP2's change on going to x2c-QZVPPall with added diffuse functions. Hf to Hg instead have cc-pwCVTZ-PP and cc-pwCVQZ-PP, with core potentials. The valence is correlated, with any shells just under it, and the rest is frozen. It isn't extrapolated to a complete basis.", "thermal_terms": "An ideal gas at 1 bar, of rigid rotors with PBE0-D3(BJ)'s unscaled harmonic vibrations. The entropy of modes under about 100 cm⁻¹ is damped by Grimme's formula. Only one conformer counts, so entropies and free energies of floppy molecules are rough. All the methods share these terms, and the spin–orbit shift.", "charges_and_bond_orders": "Intrinsic charges and spin populations come from the DFT code's own form of intrinsic atomic orbitals, and bond orders are Wiberg–Mayer indices in similar orbitals.", "spin_orbit_coupling": "Its shift is that of self-consistent two-component PBE0, in a triple-zeta basis with spin–orbit core potentials on heavy atoms. A light degenerate radical has its first-order lowering instead, and a free F, Cl or Br atom has its hydride's shift plus that lowering (an atom's from the DFT code's built-in PBE atom)."}, "check_against_measurements": "On 36 measured main-group bond enthalpies (nearly all to H, halogens or alkyls, and none of them to Ga or In), ωB97M-V is off by a mean of 10 kJ/mol (3.1%), and passes the marks that were set beforehand. Its changes between like molecules are 18% off, and 40 of the 40 clear ones have the right sign. The other methods' mean errors are PBE0-D3(BJ) 4.7% on 39, r²SCAN-D4 5.4% on 39, ωB97M(2) 3.3%, CCSD(T) 3.3% on 38. Cases that the two ωB97M functionals were probably fitted to don't count for those.", "check_of_the_search": "Of 139 random reactions that were searched again, with 2.5 times the effort and other random starts, 0 of 263 species and 2 of 32 saddles came out over 4 kJ/mol lower. The largest fall in a barrier was 41 kJ/mol (13%). The reaction enthalpies moved by a mean of 0.1 kJ/mol (0.04%). That leaves out 1 whose repeat hadn't ended.", "products_less_reactants": {"enthalpy_at_298_K_kJ_per_mol": {"ωB97M-V": 177.5, "PBE0-D3(BJ)": 178.0, "r²SCAN-D4": 164.0, "ωB97M(2)": 191.3, "CCSD(T)": 188.8}, "agreement": "The 5 values agree on its sign. They span 27 kJ/mol, or 15% of ωB97M-V's.", "its_parts_kJ_per_mol": {"ωB97M-V electronic energy": 211.7, "spin–orbit shift": -28.6, "PBE0-D3(BJ) zero-point energy": -8.7, "heating to 298 K": 3.1}, "PBE0-D3(BJ)_entropy_at_298_K_J_per_mol_K": 146, "ωB97M-V_Gibbs_energy_at_1_bar_kJ_per_mol": {"298 K": 134, "500 K": 104, "700 K": 73}, "D3(BJ)_dispersion's_part_of_PBE0's_value_kJ_per_mol": 10.5}, "the_broken_bond_in_PBE0-D3(BJ)": {"ligand": "I", "distances_Å": {"C–I": 2.129}, "bond_order": 0.99, "relaxed_force_constant_N_per_m": 197, "ligand's_intrinsic_charge_e": 0.11, "ligand's_Bader_charge_e": 0.13, "electronic_energy_to_part_the_unrelaxed_fragments_kJ_per_mol": 241, "their_relaxation_afterwards_kJ_per_mol": {"the rest": -29, "the ligand": 0}}, "ceilings_on_the_rate": {"method": "A rough ceiling, as no path was searched: the equilibrium constant, times the rate at which the two products would rejoin if every collision of hard spheres 5 Å across did so, and at most kT/h. A barrier to rejoining, a change of spin or the need to line up makes the real rate lower, perhaps by powers of ten. It's the forward rate alone, in the high-pressure limit, so a small molecule at a reactor's pressure can be far slower, and a surface far faster. The rates aren't checked against measurements, and an error of 10 kJ/mol changes one 8-fold at 300 °C. The methods share their entropies, whose error can be tenfold too, and isn't in the spread.", "200 °C": {"log10_of_the_rate_per_s": {"ωB97M-V": -2.3, "PBE0-D3(BJ)": -2.3, "r²SCAN-D4": -0.8, "ωB97M(2)": -3.8, "CCSD(T)": -3.5}, "spread_across_methods_in_powers_of_ten": 3.0, "in_ωB97M-V": {"set_by": "the products' parting", "ΔH_kJ_per_mol": 178, "log10_of_the_prefactor_of_exp(−ΔH/RT)_per_s": 17.4}}, "300 °C": {"log10_of_the_rate_per_s": {"ωB97M-V": 1.1, "PBE0-D3(BJ)": 1.1, "r²SCAN-D4": 2.4, "ωB97M(2)": -0.1, "CCSD(T)": 0.1}, "spread_across_methods_in_powers_of_ten": 2.5, "in_ωB97M-V": {"set_by": "the products' parting", "ΔH_kJ_per_mol": 178, "log10_of_the_prefactor_of_exp(−ΔH/RT)_per_s": 17.4}}, "400 °C": {"log10_of_the_rate_per_s": {"ωB97M-V": 3.5, "PBE0-D3(BJ)": 3.5, "r²SCAN-D4": 4.6, "ωB97M(2)": 2.5, "CCSD(T)": 2.7}, "spread_across_methods_in_powers_of_ten": 2.1, "in_ωB97M-V": {"set_by": "the products' parting", "ΔH_kJ_per_mol": 178, "log10_of_the_prefactor_of_exp(−ΔH/RT)_per_s": 17.4}}}, "species": [{"species": "CHI3", "name": "triiodomethane", "formula": "CHI3", "spin": "singlet", "starts_relaxed": {"by the learned potential": 16, "by DFT, until clearly higher": 3}, "in_PBE0-D3(BJ)": {"bonds_to_the_centre": [{"ligand": "H", "count": 1, "distances_Å": {"C–H": 1.083}, "bond_order": 0.92, "relaxed_force_constant_N_per_m": 559, "ligand's_intrinsic_charge_e": 0.24}, {"ligand": "I", "count": 3, "distances_Å": {"C–I": 2.129}, "bond_order": 0.99, "relaxed_force_constant_N_per_m": 197, "ligand's_intrinsic_charge_e": 0.11}], "angles_degrees": {"H–C–I": [106], "I–C–I": [113]}, "centre's_charge_e": {"intrinsic": -0.56, "Bader": -0.5}, "dipole_moment_D": 0.58, "highest_filled_level_eV": -7.26, "orbital_gap_eV": 4.54, "zero_point_energy_kJ_per_mol": 44.3, "entropy_at_298_K_J_per_mol_K": 354, "strongest_harmonic_infrared_bands_[cm⁻¹,km/mol]": [[606, 91], [1096, 81], [3195, 13]], "atoms_Å": "C 0.000 0.000 0.000; H -0.525 -0.943 -0.089; I -1.484 1.518 -0.159; I 0.942 -0.033 1.910; I 1.399 0.048 -1.605"}}, {"species": "CHI2", "name": "hydridodiiodocarbon", "formula": "CHI2", "spin": "doublet", "⟨S²⟩_in_ωB97M-V": 0.757, "starts_relaxed": {"by the learned potential": 16, "by DFT, until clearly higher": 3}, "in_PBE0-D3(BJ)": {"bonds_to_the_centre": [{"ligand": "H", "count": 1, "distances_Å": {"C–H": 1.08}, "bond_order": 0.92, "relaxed_force_constant_N_per_m": 567, "ligand's_intrinsic_charge_e": 0.22}, {"ligand": "I", "count": 2, "distances_Å": {"C–I": 2.037}, "bond_order": 1.17, "relaxed_force_constant_N_per_m": 253, "ligand's_intrinsic_charge_e": 0.2}], "angles_degrees": {"H–C–I": [117], "I–C–I": [123]}, "centre's_charge_e": {"intrinsic": -0.61, "Bader": -0.52}, "centre's_intrinsic_spin_population": 0.87, "dipole_moment_D": 0.46, "highest_filled_level_eV": -6.09, "orbital_gap_eV": 3.63, "zero_point_energy_kJ_per_mol": 35.6, "entropy_at_298_K_J_per_mol_K": 318, "strongest_harmonic_infrared_bands_[cm⁻¹,km/mol]": [[212, 26], [521, 1], [735, 65], [1121, 84], [3233, 3]], "atoms_Å": "C 0.000 0.000 0.000; H -0.851 0.108 0.656; I -0.258 0.514 -1.954; I 1.828 -0.218 0.872"}}, {"species": "I", "name": "iodine atom", "formula": "I", "smiles": "[I]", "spin": "doublet", "⟨S²⟩_in_ωB97M-V": 0.753}], "run_times": ["search over shapes, conformers and spins, with the learned potential OrbMol-v2, 2 runs (4 to 5 atoms): 14 to 16 s each on 4 vCPUs (AMD EPYC).", "PBE0-D3(BJ) relaxations and vibrations, in the DFT code, 3 runs (1 to 5 atoms): 6 to 729 s each on 4 vCPUs (AMD EPYC).", "single points in four functionals, with PBE0's charges and bond orders, in the DFT code, 3 runs (1 to 5 atoms): 7 to 140 s each on 4 vCPUs (AMD EPYC).", "PBE0 single points without and with spin–orbit coupling, in the DFT code, 3 runs (1 to 5 atoms): 4 to 26 s each on 4 vCPUs (AMD EPYC).", "CCSD(T) in a triple-zeta basis, and MP2 in a quadruple-zeta one, in the DFT code (5 atoms): 33 s on 16 vCPUs (AMD EPYC).", "CCSD(T) in a triple-zeta basis, and MP2 in a quadruple-zeta one, in the DFT code (4 atoms): 70 s on 8 vCPUs (AMD EPYC).", "CCSD(T) in a triple-zeta basis, and MP2 in a quadruple-zeta one, in the DFT code (1 atoms): 5 s on 4 vCPUs (AMD EPYC).", "PBE0-D3(BJ) single points of the two unrelaxed fragments, in the DFT code (4 atoms): 10 s on 4 vCPUs (AMD EPYC)."]}